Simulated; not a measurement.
{"material": "amorphous HfO₂", "defect": "Bi in place of Hf", "method": "These results are calculated by density functional theory, in the hybrid HSE06 unless a key names another functional. The film is modelled by 6 periodic cells, with no surface, which were chosen from 12 for a low energy and a wide gap. First the learned potential PET-MAD-S 1.6 quenched them from the melt at about 70 K/ps, with springs to keep hot anions from pairing. r²SCAN then aged each by keeping whichever of over 100 local disturbances lowered it, and r²SCAN+rVV10 relaxed it to zero stress. Plain r²SCAN then relaxed its atoms once more. Each site is a random Hf atom of a cell. The film only relaxes about the defect, and isn't melted or annealed with it, so an impurity that was there during growth may be bonded otherwise. Our plane-wave PAW DFT code relaxed each charge at fixed volume and spin, first in r²SCAN (500 eV) from distorted starts and from the neighbouring charges' structures, and then in HSE06 (450 eV) from the best of those, at Γ. Spin–orbit coupling and zero-point motion are left out. Charged cells have Kumagai and Oba's correction, and vertical levels that of Gake et al., both in our own code, with the film's dielectric constants from perturbation theory in r²SCAN, at Γ in one to three of its cells.", "known_error": "In our tests, mostly on vacancies, H and main-group guests in oxides and nitrides, a site's thermodynamic level in HSE06 moved by 0.05 eV in VASP at the same structures (root mean square), by 0.2 in a cell four times as large, and by 0.2 with 60% more starts, which moved a mean of six sites by 0.1. Most hardly moved, and a few by 1 eV or more. Those starts moved HSE06's vertical levels by 0.4 eV, and formation energies in both HSE06 and r²SCAN by 0.2, apart from two sites in Si₃N₄. Where we compared them, HSE06's gaps of such cells lay from about 1.5 eV under measured ones (SiO₂ and AlN) to about 1 over (Nb₂O₅), so whether a level near an edge is in a real film's gap isn't settled.", "check_against_measurements": "In HSE06, eleven vertical levels in amorphous oxides were 0.9 eV from measured absorption, photoemission and detrapping energies (root mean square), which misses our bar of 0.6, though an absorption also has the attraction that these leave out. The error in a change was 1.2 eV, against 2.1 for predicting none. HSE06's thermodynamic levels in two silicate glasses failed against redox potentials in melts: under 80% of pairs were in order, and changes were worse than predicting none. A melt compensates each charge and these cells don't, and the errors follow the defect's charge, by about 1 eV for each unit.", "definitions": "A level is the Fermi level at which two relaxed charges are equal in energy, whatever barrier lies between them. A vertical level keeps the atoms of its first charge, and has no attraction between electron and hole. Each method's edges are its own highest filled and lowest empty levels of the same cell with nothing added. They can be tail states, and they and the film's own traps can lie on the miscoordinated atoms that a fast quench leaves. U is the level at which a charge gains an electron less that at which it loses one. It is given only at sites where every carrier is on or beside the defect, and the spin on the Bi changes in both steps with no bond between anions made or broken, so its mean needn't be the difference of the mean levels. A carrier counts as spread if under about half of it lies in a sphere of 15 atoms' volume. So small a cell can't hold a shallow, hydrogen-like state. A state with no unpaired electron is spin-restricted. Each method has its own state of each charge, which is the lowest that it found, except that one with a spread carrier has to be 0.7 eV lower to count, and one with a carrier trapped elsewhere 0.5 eV. Charges that weren't tried can be lower, as the film itself can trap further carriers. A bond is any contact within 0.45 Å of the covalent radii's sum that no third atom bridges at over 80°. Formation energies have the Fermi level at the method's own valence edge, and exchange atoms with rhombohedral Bi and hcp Hf. They leave out what the glass itself gained, where undoing the defect shows a gain. If the Bi held all the change, its formal valence would be the charge plus 4.", "charges_tried": ["+1", "0", "−1", "−2"], "sites": 6, "levels": [{"charges": "+1/0", "above_valence_edge_in_hse06_ev": {"mean": 1.83, "standard_deviation": 0.17, "sites": 6}, "below_conduction_edge_in_hse06_ev": {"mean": 3.79, "standard_deviation": 0.23, "sites": 6}, "above_valence_edge_by_site_in_hse06_ev": [2.03, 1.94, 1.6, 1.74, 1.97, 1.7], "above_valence_edge_in_r2scan_ev": {"mean": 1.01, "standard_deviation": 0.19, "sites": 6}}, {"charges": "0/−1", "above_valence_edge_in_hse06_ev": {"mean": 1.47, "standard_deviation": 0.13, "sites": 6}, "below_conduction_edge_in_hse06_ev": {"mean": 4.15, "standard_deviation": 0.21, "sites": 6}, "above_valence_edge_by_site_in_hse06_ev": [1.51, 1.65, 1.34, 1.43, 1.56, 1.33], "above_valence_edge_in_r2scan_ev": {"mean": 0.82, "standard_deviation": 0.13, "sites": 6}}, {"charges": "−1/−2", "above_valence_edge_in_hse06_ev": {"mean": 4.9, "standard_deviation": 0.36, "sites": 6}, "below_conduction_edge_in_hse06_ev": {"mean": 0.72, "standard_deviation": 0.44, "sites": 6}, "above_valence_edge_by_site_in_hse06_ev": [5.11, 5.29, 4.71, 4.6, 4.43, 5.24], "above_valence_edge_where_all_carriers_are_on_or_beside_the_defect_in_hse06_ev": {"mean": 4.85, "standard_deviation": 0.39, "sites": 5}, "above_valence_edge_in_r2scan_ev": {"mean": 4.03, "standard_deviation": 0.39, "sites": 6}, "notes_on_hse06": ["At 1 of the 6 sites a carrier lies mainly on the film's atoms beyond the defect's first neighbours at charge −2, in a trap that the film has anyway or that the defect made."]}, {"charges": "+1/−1", "above_valence_edge_in_hse06_ev": {"mean": 1.65, "standard_deviation": 0.14, "sites": 6}, "below_conduction_edge_in_hse06_ev": {"mean": 3.97, "standard_deviation": 0.22, "sites": 6}, "above_valence_edge_by_site_in_hse06_ev": [1.77, 1.79, 1.47, 1.58, 1.76, 1.52], "above_valence_edge_in_r2scan_ev": {"mean": 0.92, "standard_deviation": 0.15, "sites": 6}}], "vertical_levels": [{"from_charge": "+1", "to_charge": "0", "above_valence_edge_in_hse06_ev": {"mean": 3.16, "standard_deviation": 0.09, "sites": 6}, "below_conduction_edge_in_hse06_ev": {"mean": 2.46, "standard_deviation": 0.12, "sites": 6}, "above_valence_edge_by_site_in_hse06_ev": [3.23, 3.12, 3.09, 3.05, 3.29, 3.17]}, {"from_charge": "0", "to_charge": "+1", "above_valence_edge_in_hse06_ev": {"mean": 0.64, "standard_deviation": 0.25, "sites": 6}, "below_conduction_edge_in_hse06_ev": {"mean": 4.97, "standard_deviation": 0.32, "sites": 6}, "above_valence_edge_by_site_in_hse06_ev": [0.93, 0.83, 0.26, 0.58, 0.78, 0.49]}, {"from_charge": "0", "to_charge": "−1", "above_valence_edge_in_hse06_ev": {"mean": 2.56, "standard_deviation": 0.18, "sites": 6}, "below_conduction_edge_in_hse06_ev": {"mean": 3.06, "standard_deviation": 0.24, "sites": 6}, "above_valence_edge_by_site_in_hse06_ev": [2.72, 2.69, 2.36, 2.52, 2.71, 2.34]}, {"from_charge": "−1", "to_charge": "0", "above_valence_edge_in_hse06_ev": {"mean": 0.56, "standard_deviation": 0.11, "sites": 6}, "below_conduction_edge_in_hse06_ev": {"mean": 5.05, "standard_deviation": 0.19, "sites": 6}, "above_valence_edge_by_site_in_hse06_ev": [0.62, 0.72, 0.45, 0.5, 0.63, 0.46]}, {"from_charge": "−2", "to_charge": "−1", "above_valence_edge_in_hse06_ev": {"mean": 3.1, "standard_deviation": 0.48, "sites": 5}, "below_conduction_edge_in_hse06_ev": {"mean": 2.51, "standard_deviation": 0.56, "sites": 5}, "above_valence_edge_by_site_in_hse06_ev": [null, 3.72, 2.88, 2.56, 2.89, 3.47], "notes_on_hse06": ["At 1 of the 6 sites there is no value, as a carrier lay away from the defect, the orbital nearest the gap wasn't the defect's, the changed state wasn't found on it, or a calculation failed. The mean leaves such sites out."]}], "u_by_charge_in_hse06_ev": {"0": {"mean": -0.36, "standard_deviation": 0.09, "sites": 6}, "−1": {"mean": 3.39, "standard_deviation": 0.4, "sites": 5}}, "states_in_hse06": [{"charge": "+1", "sites_where_it_is_the_lowest_of_the_charges_tried_somewhere_in_the_gap": 6, "sites_by_unpaired_electrons": {"0": 6}, "bonds_of_the_added_Bi": {"O": {"mean_number": 6.5, "mean_length_angstrom": 2.13}}, "formation_energy_in_r2scan_ev": {"mean": 7.88, "standard_deviation": 0.17, "sites": 6}}, {"charge": "0", "sites_by_where_its_carriers_lie": {"on or beside the defect": 6}, "sites_where_it_is_the_lowest_of_the_charges_tried_somewhere_in_the_gap": 0, "sites_by_unpaired_electrons": {"1": 6}, "sites_by_element_with_most_spin": {"Bi": 5, "O": 1}, "spin_on_the_added_Bi_where_the_state_has_unpaired_electrons": {"mean": 0.23, "standard_deviation": 0.01, "sites": 6}, "bonds_of_the_added_Bi": {"O": {"mean_number": 6.2, "mean_length_angstrom": 2.23}}, "formation_energy_in_r2scan_ev": {"mean": 8.89, "standard_deviation": 0.25, "sites": 6}}, {"charge": "−1", "sites_by_where_its_carriers_lie": {"on or beside the defect": 6}, "sites_where_it_is_the_lowest_of_the_charges_tried_somewhere_in_the_gap": 6, "sites_by_unpaired_electrons": {"0": 6}, "bonds_of_the_added_Bi": {"O": {"mean_number": 5.8, "mean_length_angstrom": 2.31}}, "formation_energy_in_r2scan_ev": {"mean": 9.72, "standard_deviation": 0.36, "sites": 6}}, {"charge": "−2", "sites_by_where_its_carriers_lie": {"on or beside the defect": 5, "some trapped elsewhere in the film": 1}, "sites_where_it_is_the_lowest_of_the_charges_tried_somewhere_in_the_gap": 6, "sites_by_unpaired_electrons": {"1": 6}, "sites_by_element_with_most_spin": {"Bi": 5, "Hf": 1}, "the_guests_spin_and_bonds_are_of": "the 5 of these sites with no carrier elsewhere", "spin_on_the_added_Bi_where_the_state_has_unpaired_electrons": {"mean": 0.44, "standard_deviation": 0.08, "sites": 5}, "bonds_of_the_added_Bi": {"O": {"mean_number": 4.6, "mean_length_angstrom": 2.35}}, "formation_energy_in_r2scan_ev": {"mean": 13.75, "standard_deviation": 0.52, "sites": 6}}], "film": {"cells": 6, "atoms_in_a_cell": {"Hf": 36, "O": 72}, "atoms_of_all_its_cells_by_number_of_bonds_in_r2scan": {"Hf": {"5": 4, "6": 77, "7": 113, "8": 20, "9": 2}, "O": {"2": 9, "3": 265, "4": 152, "5": 6}}, "density_in_r2scan_rvv10_g_per_cm3": 9.64, "static_dielectric_constant_in_r2scan": 19.14, "electronic_dielectric_constant_in_r2scan": 4.52, "gap_in_hse06_ev": 5.62, "gap_in_r2scan_ev": 4.49, "cells_found_to_trap_one_hole_stably_with_nothing_added_in_hse06": "6 of 6", "level_of_that_hole_above_valence_edge_in_hse06_ev": {"mean": 1.0, "standard_deviation": 0.14, "sites": 6}, "cells_found_to_trap_one_electron_stably_with_nothing_added_in_hse06": "5 of 5", "level_of_that_electron_above_valence_edge_in_hse06_ev": {"mean": 5.04, "standard_deviation": 0.13, "sites": 5}}, "run_times": ["a batch of r²SCAN relaxations in our DFT code, 99 runs (108 atoms): 16 to 2,177 s each on 16 vCPUs (AMD EPYC).", "a batch of HSE06 relaxations in our DFT code, 36 runs (108 atoms): 53 to 974 s each on 16 vCPUs (AMD EPYC).", "a batch of HSE06 single points in our DFT code, 6 runs (108 atoms): 325 to 470 s each on 16 vCPUs (AMD EPYC)."]}